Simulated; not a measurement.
{"material": "Ge/In₀.₁₈₇₅Ga₀.₈₁₂₅As₀.₀₆₂₅P₀.₉₃₇₅ on Ge(110)", "family": "junctions between semiconductors of different families", "design": {"substrate": "Ge", "face": "110", "first": "Ge", "second": "In0.1875Ga0.8125As0.0625P0.9375"}, "junction": "Ge/In₀.₁₈₇₅Ga₀.₈₁₂₅As₀.₀₆₂₅P₀.₉₃₇₅ on Ge(110)", "substrate": "Ge", "face": "110", "method": "VASP. Each layer is strained to the substrate's lattice and relaxed in r²SCAN+rVV10. Its band edges are HSE06's, plus the shift that spin–orbit coupling gives the valence edge in r²SCAN. A superlattice of the two, relaxed in r²SCAN, lines them up. An alloy's conduction edge is the centre of its lowest unfolded valley. Its valence edge comes from the centre of its cell's three top levels, split again by the standard three-band formula, with its parents' calculated splitting under this strain and the cell's own strength of spin–orbit coupling.", "check_against_measurements": {"summary": "Against 14 measured junctions between families, the barrier for holes missed by 0.38 eV on average and by up to 0.75. Ten have germanium or its tin alloy as one side, six of them from one laboratory, and all ten steps came out too large in size. Only two join a III–V to a II–VI, and both came out about 0.2 eV too small. The other two, with silicon and copper chloride, came out 0.6 eV too small, and silicon-rich layers were left out of these rules after that was seen. Ten were measured on (001), where the offset depends on the interface's make-up, and all were calculated on (110). Barriers for electrons missed by 0.34 on average, their changes were no better than predicting none, and the gaps weren't scored.", "properties": {"barrier for holes": {"bar": "missed, with values 0.38 eV off on average against a bar of 0.34, though its error in a change is 0.17 where predicting no change has 0.49", "least_change_taken_as_resolved": "0.65 eV"}}, "failed": {"barrier for electrons": "an error in a change of 0.34 eV, against a bar of 0.17 and 0.33 for predicting no change"}}, "limits": "The atoms are at rest and the interfaces abrupt. Each layer is taken as coherent and uniform, whether or not it could be grown so. This method's gaps are mostly too small, by up to about 0.3 eV in cubic III–V compounds, 0.5 in cubic II–VI ones and 0.9 in ZnO, so it can close a narrow gap that is really open. Real interfaces between families mix and dope each other, which is left out. Against the centre of the top levels in cells of 256 atoms, in r²SCAN without spin–orbit coupling, an alloy's valence edge was mostly within 0.04 eV, but up to 0.12 too low in alloys of very unlike anions, whose highest, partly localised level lay up to 0.18 above it. The small cell also mixes the valleys, so the conduction edge can lie 0.3 eV above the cell's lowest level, and is then uncertain by about 0.1.", "definition": "A barrier is the step in energy that a carrier meets in passing from the first layer into the second, as the mean of the superlattice's two interfaces. For electrons it is the second layer's conduction edge less the first's, and for holes the first layer's valence edge less the second's.", "barriers_eV": {"HSE06": {"electrons": 0.225, "holes": 0.82}, "HSE06 with spin–orbit coupling": {"electrons": 0.225, "holes": 0.906}}, "alignment_as_calculated": "of type I, with both carriers in the first layer, though its smaller barrier is near enough to zero for the method's error to change the type", "first_layer": {"material": "Ge", "cell": "four atoms", "unstrained_a_by_Vegards_law_A": 5.65, "mean_strain_in_plane_percent": 0.0, "strain_along_growth_axis_percent": -0.0, "mean_tensile_stress_in_plane_GPa": -0.1, "mean_bond_lengths_A": {"Ge–Ge": 2.447}, "band_gap_eV": {"HSE06": 0.812, "HSE06 with spin–orbit coupling": 0.716}, "HSE06_valleys_above_conduction_edge_eV": {"L": [-0.0, -0.0, 0.0, 0.0], "Γ": [0.09], "Δ": [0.24, 0.24, 0.24], "X": [0.44, 0.44, 0.44]}, "r2SCAN_splitting_of_top_two_valence_bands_eV": 0.0, "structure_before_relaxing": {"cell_A": [[3.995, 0.0, 0.0], [0.0, 5.65, 0.0], [0.0, 0.0, 3.995]], "symbols": ["Ge", "Ge", "Ge", "Ge"], "positions_A": [[0.0, 0.0, 0.999], [0.0, 1.412, 2.996], [1.998, 2.825, 2.996], [1.998, 4.238, 0.999]]}, "structure_after_relaxing": {"cell_A": [[3.995, 0.0, 0.0], [0.0, 5.65, 0.0], [0.0, 0.0, 3.995]], "symbols": ["Ge", "Ge", "Ge", "Ge"], "positions_A": [[0.0, 0.0, 0.999], [0.0, 1.412, 2.996], [1.998, 2.825, 2.996], [1.998, 4.238, 0.999]]}}, "second_layer": {"material": "In0.1875Ga0.8125As0.0625P0.9375", "cell": "one special quasirandom structure of 32 atoms", "unstrained_a_by_Vegards_law_A": 5.533, "mean_strain_in_plane_percent": 2.11, "strain_along_growth_axis_percent": -1.06, "mean_tensile_stress_in_plane_GPa": 3.7, "mean_bond_lengths_A": {"Ga–As": 2.439, "Ga–P": 2.395, "In–As": 2.593, "In–P": 2.53}, "band_gap_eV": {"HSE06": 1.857, "HSE06 with spin–orbit coupling": 1.848}, "HSE06_valleys_above_conduction_edge_eV": {"Γ": [0.0], "L": [0.07, 0.05, 0.35, 0.35], "X": [0.25, 0.26, 0.18], "Δ": [0.25, 0.25, 0.23]}, "splitting_of_top_two_valence_bands_from_its_parents_under_this_strain_eV": 0.197, "small_cells_own_highest_level_above_the_valence_edge_eV": -0.004, "structure_before_relaxing": {"cell_A": [[7.99, 0.0, 0.0], [0.0, 11.3, 0.0], [0.0, 0.0, 7.727]], "symbols": ["In", "P", "Ga", "P", "Ga", "P", "Ga", "P", "In", "P", "Ga", "P", "Ga", "P", "Ga", "P", "Ga", "P", "Ga", "P", "Ga", "P", "Ga", "P", "Ga", "P", "Ga", "P", "Ga", "As", "In", "P"], "positions_A": [[0.0, 0.0, 0.966], [0.0, 1.412, 2.898], [1.998, 2.825, 2.898], [1.998, 4.238, 0.966], [0.0, 0.0, 4.83], [0.0, 1.412, 6.761], [1.998, 2.825, 6.761], [1.998, 4.238, 4.83], [0.0, 5.65, 0.966], [0.0, 7.062, 2.898], [1.998, 8.475, 2.898], [1.998, 9.888, 0.966], [0.0, 5.65, 4.83], [0.0, 7.062, 6.761], [1.998, 8.475, 6.761], [1.998, 9.888, 4.83], [3.995, 0.0, 0.966], [3.995, 1.412, 2.898], [5.993, 2.825, 2.898], [5.993, 4.238, 0.966], [3.995, 0.0, 4.83], [3.995, 1.412, 6.761], [5.993, 2.825, 6.761], [5.993, 4.238, 4.83], [3.995, 5.65, 0.966], [3.995, 7.062, 2.898], [5.993, 8.475, 2.898], [5.993, 9.888, 0.966], [3.995, 5.65, 4.83], [3.995, 7.062, 6.761], [5.993, 8.475, 6.761], [5.993, 9.888, 4.83]]}, "structure_after_relaxing": {"cell_A": [[7.99, 0.0, 0.0], [0.0, 11.3, 0.0], [0.0, 0.0, 7.742]], "symbols": ["In", "P", "Ga", "P", "Ga", "P", "Ga", "P", "In", "P", "Ga", "P", "Ga", "P", "Ga", "P", "Ga", "P", "Ga", "P", "Ga", "P", "Ga", "P", "Ga", "P", "Ga", "P", "Ga", "As", "In", "P"], "positions_A": [[0.014, 0.009, 0.985], [0.007, 1.529, 2.986], [2.018, 2.801, 2.935], [2.085, 4.128, 0.986], [0.014, 0.045, 4.814], [0.001, 1.508, 6.688], [2.029, 2.813, 6.738], [2.005, 4.237, 4.814], [0.016, 5.605, 0.989], [-0.006, 7.162, 2.988], [2.027, 8.466, 2.934], [2.086, 9.825, 0.971], [0.02, 5.636, 4.815], [0.103, 7.073, 6.685], [1.998, 8.498, 6.736], [2.005, 9.937, 4.828], [3.975, 0.009, 0.986], [3.977, 1.422, 2.919], [5.964, 2.807, 2.936], [5.907, 4.151, 0.976], [3.984, 0.016, 4.826], [3.993, 1.4, 6.762], [5.96, 2.814, 6.741], [5.99, 4.259, 4.83], [3.981, 5.566, 1.031], [3.995, 7.045, 2.921], [5.958, 8.48, 2.944], [5.894, 9.91, 1.067], [3.984, 5.576, 4.783], [3.906, 6.962, 6.769], [6.003, 8.488, 6.744], [5.991, 10.021, 4.748]]}}, "superlattice_before_relaxing": {"cell_A": [[7.99, 0.0, 0.0], [0.0, 11.3, 0.0], [0.0, 0.0, 31.465]], "symbols": ["Ge", "Ge", "Ge", "Ge", "Ge", "Ge", "Ge", "Ge", "Ge", "Ge", "Ge", "Ge", "Ge", "Ge", "Ge", "Ge", "Ge", "Ge", "Ge", "Ge", "Ge", "Ge", "Ge", "Ge", "Ge", "Ge", "Ge", "Ge", "Ge", "Ge", "Ge", "Ge", "Ge", "Ge", "Ge", "Ge", "Ge", "Ge", "Ge", "Ge", "Ge", "Ge", "Ge", "Ge", "Ge", "Ge", "Ge", "Ge", "Ge", "Ge", "Ge", "Ge", "Ge", "Ge", "Ge", "Ge", "Ge", "Ge", "Ge", "Ge", "Ge", "Ge", "Ge", "Ge", "In", "P", "Ga", "P", "Ga", "P", "Ga", "P", "In", "P", "Ga", "P", "Ga", "P", "Ga", "P", "Ga", "P", "Ga", "P", "Ga", "P", "Ga", "P", "Ga", "P", "Ga", "P", "Ga", "As", "In", "P", "In", "P", "Ga", "P", "Ga", "P", "Ga", "P", "In", "P", "Ga", "P", "Ga", "P", "Ga", "P", "Ga", "P", "Ga", "P", "Ga", "P", "Ga", "P", "Ga", "P", "Ga", "P", "Ga", "As", "In", "P"], "positions_A": [[7.99, 0.0, 0.999], [7.99, 1.412, 2.996], [1.998, 2.825, 2.996], [1.998, 4.238, 0.999], [7.99, 0.0, 4.994], [7.99, 1.412, 6.992], [1.998, 2.825, 6.992], [1.998, 4.238, 4.994], [7.99, 0.0, 8.989], [7.99, 1.412, 10.987], [1.998, 2.825, 10.987], [1.998, 4.238, 8.989], [7.99, 0.0, 12.984], [7.99, 1.412, 14.982], [1.998, 2.825, 14.982], [1.998, 4.238, 12.984], [7.99, 5.65, 0.999], [7.99, 7.062, 2.996], [1.998, 8.475, 2.996], [1.998, 9.888, 0.999], [7.99, 5.65, 4.994], [7.99, 7.062, 6.992], [1.998, 8.475, 6.992], [1.998, 9.888, 4.994], [7.99, 5.65, 8.989], [7.99, 7.062, 10.987], [1.998, 8.475, 10.987], [1.998, 9.888, 8.989], [7.99, 5.65, 12.984], [7.99, 7.062, 14.982], [1.998, 8.475, 14.982], [1.998, 9.888, 12.984], [3.995, 0.0, 0.999], [3.995, 1.412, 2.996], [5.993, 2.825, 2.996], [5.993, 4.238, 0.999], [3.995, 0.0, 4.994], [3.995, 1.412, 6.992], [5.993, 2.825, 6.992], [5.993, 4.238, 4.994], [3.995, 0.0, 8.989], [3.995, 1.412, 10.987], [5.993, 2.825, 10.987], [5.993, 4.238, 8.989], [3.995, 0.0, 12.984], [3.995, 1.412, 14.982], [5.993, 2.825, 14.982], [5.993, 4.238, 12.984], [3.995, 5.65, 0.999], [3.995, 7.062, 2.996], [5.993, 8.475, 2.996], [5.993, 9.888, 0.999], [3.995, 5.65, 4.994], [3.995, 7.062, 6.992], [5.993, 8.475, 6.992], [5.993, 9.888, 4.994], [3.995, 5.65, 8.989], [3.995, 7.062, 10.987], [5.993, 8.475, 10.987], [5.993, 9.888, 8.989], [3.995, 5.65, 12.984], [3.995, 7.062, 14.982], [5.993, 8.475, 14.982], [5.993, 9.888, 12.984], [0.014, 0.009, 16.966], [0.007, 1.529, 18.967], [2.018, 2.801, 18.915], [2.085, 4.128, 16.966], [0.014, 0.045, 20.795], [0.001, 1.508, 22.668], [2.029, 2.813, 22.719], [2.005, 4.237, 20.795], [0.016, 5.605, 16.969], [7.984, 7.162, 18.969], [2.027, 8.466, 18.915], [2.086, 9.825, 16.951], [0.02, 5.636, 20.795], [0.103, 7.073, 22.666], [1.998, 8.498, 22.717], [2.005, 9.937, 20.808], [3.975, 0.009, 16.966], [3.977, 1.422, 18.9], [5.964, 2.807, 18.916], [5.907, 4.151, 16.956], [3.984, 0.016, 20.806], [3.993, 1.4, 22.742], [5.96, 2.814, 22.722], [5.99, 4.259, 20.811], [3.981, 5.566, 17.012], [3.995, 7.045, 18.902], [5.958, 8.48, 18.924], [5.894, 9.91, 17.048], [3.984, 5.576, 20.763], [3.906, 6.962, 22.749], [6.003, 8.488, 22.724], [5.991, 10.021, 20.729], [0.014, 0.009, 24.708], [0.007, 1.529, 26.709], [2.018, 2.801, 26.657], [2.085, 4.128, 24.708], [0.014, 0.045, 28.537], [0.001, 1.508, 30.41], [2.029, 2.813, 30.461], [2.005, 4.237, 28.537], [0.016, 5.605, 24.711], [7.984, 7.162, 26.711], [2.027, 8.466, 26.657], [2.086, 9.825, 24.694], [0.02, 5.636, 28.538], [0.103, 7.073, 30.408], [1.998, 8.498, 30.459], [2.005, 9.937, 28.551], [3.975, 0.009, 24.708], [3.977, 1.422, 26.642], [5.964, 2.807, 26.659], [5.907, 4.151, 24.699], [3.984, 0.016, 28.549], [3.993, 1.4, 30.485], [5.96, 2.814, 30.464], [5.99, 4.259, 28.553], [3.981, 5.566, 24.754], [3.995, 7.045, 26.644], [5.958, 8.48, 26.666], [5.894, 9.91, 24.79], [3.984, 5.576, 28.505], [3.906, 6.962, 30.491], [6.003, 8.488, 30.467], [5.991, 10.021, 28.471]]}, "superlattice_after_relaxing": {"cell_A": [[7.99, 0.0, 0.0], [0.0, 11.3, 0.0], [0.0, 0.0, 31.465]], "symbols": ["Ge", "Ge", "Ge", "Ge", "Ge", "Ge", "Ge", "Ge", "Ge", "Ge", "Ge", "Ge", "Ge", "Ge", "Ge", "Ge", "Ge", "Ge", "Ge", "Ge", "Ge", "Ge", "Ge", "Ge", "Ge", "Ge", "Ge", "Ge", "Ge", "Ge", "Ge", "Ge", "Ge", "Ge", "Ge", "Ge", "Ge", "Ge", "Ge", "Ge", "Ge", "Ge", "Ge", "Ge", "Ge", "Ge", "Ge", "Ge", "Ge", "Ge", "Ge", "Ge", "Ge", "Ge", "Ge", "Ge", "Ge", "Ge", "Ge", "Ge", "Ge", "Ge", "Ge", "Ge", "In", "P", "Ga", "P", "Ga", "P", "Ga", "P", "In", "P", "Ga", "P", "Ga", "P", "Ga", "P", "Ga", "P", "Ga", "P", "Ga", "P", "Ga", "P", "Ga", "P", "Ga", "P", "Ga", "As", "In", "P", "In", "P", "Ga", "P", "Ga", "P", "Ga", "P", "In", "P", "Ga", "P", "Ga", "P", "Ga", "P", "Ga", "P", "Ga", "P", "Ga", "P", "Ga", "P", "Ga", "P", "Ga", "P", "Ga", "As", "In", "P"], "positions_A": [[8.008, 0.116, 1.005], [7.998, 1.54, 2.994], [1.995, 2.946, 3.03], [1.992, 4.225, 0.965], [7.988, 0.097, 4.971], [7.991, 1.522, 6.963], [1.998, 2.939, 6.997], [1.998, 4.367, 5.009], [7.991, 0.113, 8.96], [7.992, 1.513, 10.957], [1.992, 2.935, 11.007], [1.997, 4.344, 9.003], [7.992, 0.125, 12.961], [7.992, 1.527, 14.95], [2.038, 2.883, 14.985], [2.008, 4.355, 13.01], [8.011, 5.68, 0.99], [7.99, 7.178, 2.948], [1.998, 8.599, 2.972], [1.983, 9.944, 0.927], [7.986, 5.772, 4.961], [7.989, 7.176, 6.968], [1.999, 8.585, 6.996], [1.999, 9.987, 4.988], [7.991, 5.758, 8.96], [7.991, 7.162, 10.957], [1.992, 8.586, 11.007], [1.997, 9.999, 8.999], [7.992, 5.77, 12.962], [7.99, 7.18, 14.945], [2.04, 8.531, 14.988], [2.009, 10.009, 13.014], [3.971, 0.098, 0.974], [3.985, 1.536, 2.97], [5.994, 2.944, 2.99], [6.0, 4.261, 0.932], [3.997, 0.102, 4.963], [3.994, 1.52, 6.966], [5.992, 2.936, 6.99], [5.99, 4.352, 4.99], [3.995, 0.115, 8.974], [3.995, 1.534, 10.97], [6.0, 2.935, 11.007], [5.994, 4.344, 8.998], [3.996, 0.126, 12.961], [3.995, 1.403, 15.034], [5.954, 2.881, 14.992], [5.984, 4.356, 13.014], [3.978, 5.647, 1.033], [3.993, 7.173, 2.964], [5.99, 8.602, 3.012], [5.998, 10.033, 1.043], [3.998, 5.774, 4.979], [3.996, 7.173, 6.986], [5.991, 8.585, 7.019], [5.99, 9.983, 5.022], [3.995, 5.758, 8.981], [3.996, 7.182, 10.971], [6.0, 8.587, 11.008], [5.994, 10.002, 9.01], [3.995, 5.77, 12.957], [3.997, 7.054, 15.021], [5.952, 8.53, 14.967], [5.984, 10.012, 13.006], [0.001, -0.099, 16.956], [0.011, 1.416, 18.973], [2.028, 2.69, 18.899], [2.092, 4.118, 16.996], [0.018, -0.052, 20.81], [0.001, 1.401, 22.691], [2.03, 2.702, 22.718], [2.009, 4.12, 20.791], [-0.0, 5.575, 16.964], [7.992, 7.051, 19.019], [2.03, 8.342, 18.949], [2.092, 9.744, 17.016], [0.026, 5.52, 20.826], [0.105, 6.965, 22.691], [1.996, 8.392, 22.721], [2.007, 9.838, 20.82], [3.997, -0.102, 16.989], [3.991, 1.308, 18.922], [5.97, 2.692, 18.928], [5.902, 4.109, 17.01], [3.986, -0.087, 20.825], [3.996, 1.294, 22.758], [5.962, 2.707, 22.725], [5.995, 4.15, 20.818], [3.999, 5.564, 16.979], [3.999, 6.943, 18.935], [5.966, 8.349, 18.906], [5.901, 9.742, 16.982], [3.987, 5.46, 20.777], [3.908, 6.858, 22.754], [6.006, 8.384, 22.692], [5.996, 9.924, 20.691], [0.014, -0.097, 24.735], [0.003, 1.428, 26.744], [2.017, 2.693, 26.641], [2.082, 4.025, 24.7], [0.006, -0.083, 28.56], [-0.003, 1.369, 30.464], [1.994, 2.75, 30.463], [1.995, 4.127, 28.512], [0.013, 5.504, 24.743], [7.982, 7.062, 26.748], [2.025, 8.359, 26.645], [2.085, 9.72, 24.69], [0.013, 5.508, 28.558], [0.09, 6.925, 30.461], [1.941, 8.434, 30.457], [1.992, 9.825, 28.523], [3.978, -0.102, 24.715], [3.975, 1.311, 26.646], [5.959, 2.699, 26.643], [5.906, 4.048, 24.693], [3.978, -0.098, 28.554], [3.992, 1.378, 30.442], [5.992, 2.752, 30.459], [5.99, 4.148, 28.523], [3.98, 5.46, 24.758], [3.991, 6.936, 26.65], [5.952, 8.372, 26.65], [5.896, 9.798, 24.769], [3.979, 5.462, 28.515], [3.904, 6.955, 30.446], [6.043, 8.435, 30.492], [5.986, 9.907, 28.448]]}, "run_times": ["r²SCAN+rVV10 relaxation of a strained layer in VASP, 2 runs (4 to 32 atoms): 65 to 1,447 s each on 16 vCPUs (AMD EPYC, Intel Xeon).", "r²SCAN and HSE06 levels of a strained layer in VASP, 2 runs (4 to 32 atoms): 246 to 1,548 s each on 16 vCPUs (AMD EPYC, Intel Xeon).", "r²SCAN levels of a strained layer, without and with spin–orbit coupling, in VASP, 2 runs (4 to 32 atoms): 62 to 616 s each on 16 vCPUs (AMD EPYC, Intel Xeon).", "r²SCAN relaxation of the superlattice in VASP (128 atoms): 2,169 s on 60 vCPUs (Intel Xeon)."]}